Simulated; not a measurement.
{"formula": "KPbLaBr6", "space_group": "P-31c", "property": "electric field gradients and quadrupole couplings", "method": {"name": "r²SCAN+rVV10", "program": "dft", "known_error": "In our tests on 74 crystals, 83 quadrupole couplings of various elements lay typically 10% from the measured ones, and within 25% four times in five, though small ones can be far off."}, "notes": ["The gradients are for atoms at rest. Vzz is the tensor's principal value of largest size. A coupling is the size of eQVzz/h, for the isotope's tabulated quadrupole moment Q (Stone, IAEA, INDC(NDS)-0833, 2021).", "Spin–orbit coupling is left out, which can move the gradients at and beside Pb. In our tests it moved some heavy elements' by next to nothing, and Bi's in Bi₂Se₃ by over half.", "We haven't compared a gradient at Pb with measurement, so the known error doesn't cover it.", "The remaining notes are on the crystal's structure and ground state.", "Without spin–orbit coupling, the gap in r²SCAN+rVV10 of a halide of Tl or Pb is typically about 10% too narrow.", "With spin–orbit coupling a gap in r²SCAN+rVV10 is usually too narrow, so it needn't be nearer the real one than the gap without."], "caution": "Some of these results are doubtful; see the notes after them.", "values": {"sites": {"K": {"Vzz_1e21_V_per_m2": 0.38, "asymmetry": 0.0, "isotope": "39K", "quadrupole_coupling_size_MHz": 0.559, "highest_NQR_line_MHz": 0.279}, "Pb": {"Vzz_1e21_V_per_m2": 2.23, "asymmetry": 0.0}, "La": {"Vzz_1e21_V_per_m2": 1.64, "asymmetry": 0.0, "isotope": "139La", "quadrupole_coupling_size_MHz": 8.15, "highest_NQR_line_MHz": 1.75}, "Br": {"Vzz_1e21_V_per_m2": -9.62, "asymmetry": 0.8, "Vzz_axis": "at 83° to its shortest bond (to La)", "isotope": "79Br", "quadrupole_coupling_size_MHz": 71.8, "highest_NQR_line_MHz": 39.6}}}, "structure": {"cell": {"a": 7.709, "c": 13.416}, "sites": [["K", "2b", 0, 0, 0], ["Pb", "2c", "1/3", "2/3", 0.25], ["La", "2d", "2/3", "1/3", 0.25], ["Br", "12i", 0.0075, 0.364, 0.6257]], "relaxed_in": "r²SCAN+rVV10", "starting_structure": "a calculated one from the Alexandria database"}, "ground_state": {"method": "r²SCAN+rVV10", "program": "dft", "energy_above_hull_meV_per_atom": 67, "magnetic_order": "none"}, "notes_on_the_results": {"notes": ["By Löwdin's projections, Br's p orbital along the axis of Vzz holds 1.90 electrons, and the two across it 1.78 each on average. These counts move charge from anions to cations, so they compare only between sites with like neighbours, and to about 0.03 electron. In our tests an imbalance of under 0.2 electron followed the gradient poorly.", "Where the asymmetry is near 1, Vzz's sign and axis say little."]}, "run_times": {"this_property": ["r²SCAN+rVV10 single point with electric field gradients (18 atoms, 75 k-points): 17 s on 16 vCPUs (Intel Xeon).", "r²SCAN+rVV10 single point (18 atoms, 75 k-points): 13 s on 16 vCPUs (Intel Xeon).", "Together these used 8.0 vCPU-minutes."]}}